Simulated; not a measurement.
{"property": "adsorption energy", "adsorbate": "MeOH", "adsorbate_name": "methanol", "adsorbate_formula": "CH4O", "surface": "bare bixbyite In₂O₃(111)", "series": ["Adsorption of water and the alcohols, ROH, on bare bixbyite In₂O₃(111), changing the group R", "Adsorption of MeOH on bare oxides, changing the oxide", "Adsorption of MeOH on bixbyite In₂O₃(111), changing how the surface is ended"], "definition": "The energy of the slab with one adsorbate, less those of the relaxed clean slab and the free adsorbate, so that a negative one means binding. It has no zero-point, thermal or spin–orbit term.", "method": "Plane-wave PAW DFT, with a dipole correction and Gaussian smearing of 0.01 eV, extrapolated to none. r²SCAN+rVV10 relaxed the slabs at a cutoff of 570 eV with the Γ point. rev-vdW-DF2, RPBE-D3, HSE06-D3 and ωB97M-V are self-consistent single points on those structures, at 510 eV (570 for ωB97M-V). D3 is the dftd3 library's, with zero damping for RPBE and Becke–Johnson damping for HSE06. The free adsorbate is in a box, at Γ. The DFT code's cutoffs are the middle of a smooth edge, and its single points have its search for lower electronic states. The slab's runs have no spin, and that with the adsorbate was tested for a magnetic state.", "slab": "The slab was cut from the bulk crystal, with 3 trilayers, of which the lowest is held. Its back is bare and relaxed. Its cell has 72 O and 48 In, and one adsorbate on one side, which is 0.56 per nm².", "search": "The learned potential PET-MAD with D3 proposed poses from 80 starts and 48 further moves. DFT took a few steps in 10 trials, and went on to relax 4. The search was for the whole molecule, and didn't look for its reactions, whose products may lie much lower. Starts were put in contact, so a barrier may lie between the gas and a structure here.", "known_errors": "Against 25 measured energies of small molecules on bare MgO, TiO₂ and ZnO, r²SCAN+rVV10 passed our check. It missed them by 0.12 eV on average (20% of their mean), always binding too strongly, and changes between like cases by 0.08 eV (23%). The other methods' errors in the energies were 9% in rev-vdW-DF2, 17% in RPBE-D3, 24% in HSE06-D3 and 19% in ωB97M-V. In 76 adsorptions of molecules on silicon and, less often, its oxide and nitride, mostly weak ones, the mean differences from our values corrected to CCSD(T) were 8% (0.05 eV) for r²SCAN+rVV10, 10% for rev-vdW-DF2, 12% for ωB97M-V, 15% for RPBE-D3 and 17% for HSE06-D3. In 70 random cases, two searches that were at least as thorough as this one differed by over 0.05 eV in five (by up to 1.2 eV, or about 50%), and in a sixth only one of them found a minimum with the molecule whole. So a lower structure is missed in a few per cent or more. In 25 cases, 1.3 to 2 times the area moved the energy by 0.02 eV on average (1%), and 0.19 at most. In 27 cases on nine crystalline faces, a slab half as thick again moved it by 0.01 eV on average (1%) and 0.08 at most, but on rutile TiO₂(110) the thickness moved it by up to 0.3 eV (12%).", "adsorption_energy_eV": {"r²SCAN+rVV10": -1.12, "rev-vdW-DF2": -0.96, "RPBE-D3": -0.83, "HSE06-D3": -1.05, "ωB97M-V": -1.1}, "agreement": "The 5 functionals agree on the sign. They span 0.29 eV, or 26% of r²SCAN+rVV10's value.", "log10_of_the_desorption_rate_per_s": {"about": "Only an estimate, which takes the binding energy for the barrier. Its prefactor of 1e15 per second is assumed, and could be off by two or three powers of ten. Each 0.1 eV of error in the energy is about another, and r²SCAN+rVV10 mostly binds too strongly, so the true rate is probably higher, and may lie outside the range. A reaction may come first.", "150 °C": {"r²SCAN+rVV10": 2, "range_over_the_functionals": [2, 5]}, "300 °C": {"r²SCAN+rVV10": 5, "range_over_the_functionals": [5, 8]}}, "in_r²SCAN+rVV10": {"geometry": {"about": "A bond here is a distance within 0.4 Å of the sum of two covalent radii, or 0.3 Å with H.", "binding": "Its O is bonded to 1 In of the surface. It donates 1 hydrogen bond.", "bonds_to_the_surface": {"adsorbate O (which had bonds to 1 C and 1 H) to surface In (which had bonds to 5 O)": {"ang": [2.33], "bond_index_ICOBI": [0.26]}}, "hydrogen_bonds_ang": [{"adsorbate O–H···O": 1.76}], "height_of_its_lowest_O_over_the_outermost_O_ang": 1.1, "its_most_changed_bonds_free_and_adsorbed_ang": {"O–H": [[0.96, 0.997]], "C–O": [[1.42, 1.436]], "C–H": [[1.095, 1.09], [1.095, 1.091], [1.088, 1.091]]}, "angles_free_and_adsorbed_deg": {"at its bonded O": [[108.1], [110.2]]}, "largest_move_in_the_slab_but_for_H_ang": {"O": 0.07}, "shortest_distance_to_its_periodic_images_ang": 11.92}, "parts_of_the_energy_eV": {"straining_the_slab": 0.07, "straining_the_adsorbate": 0.05, "joining_the_two_in_those_shapes": -1.24}, "rVV10's_term_within_the_whole_eV": -0.18, "bader_charges_e": {"net_on_the_adsorbate's_atoms": 0.01, "at_its_closest_bonds_before_and_after": {"adsorbate O (which had bonds to 1 C and 1 H)": [-1.11, -1.19], "surface In (which had bonds to 5 O)": [1.89, 1.95]}}, "dipole_of_the_free_adsorbate_debye": 1.6, "shift_of_the_vacuum_level_on_adsorption_eV": -0.31, "vibrations": {"about": "Harmonic and unscaled. The slab is fixed. Modes against the surface are rough, and those under 100 cm⁻¹ aren't listed.", "free_per_cm": [3829, 3113, 3035, 2982, 1507, 1494, 1472, 1373, 1172, 1082, 1041, 301], "adsorbed_per_cm": [3155, 3106, 3101, 3015, 1498, 1491, 1470, 1404, 1178, 1140, 1022, 889, 252, 197, 140, 122], "change_of_zero_point_energy_on_adsorption_eV": 0.06}, "other_relaxed_structures": [{"binding": "Its O is bonded to 1 In of the surface. It donates 1 hydrogen bond.", "closest_bonds": ["adsorbate O (which had bonds to 1 C and 1 H) to surface In (which had bonds to 5 O), 2.32 Å"], "energy_from_the_same_zero_eV": -1.06}], "structure": {"about": "In Å, from the slab's nearest atom, with z along the outward normal.", "cell_ang": [[14.324, 0.0, 0.0], [-7.162, 12.405, 0.0], [0.0, 0.0, 25.0]], "adsorbate": ["C 0.21 -2.86 2.16", "O 0.85 -2.17 1.09", "H -0.87 -2.67 2.16", "H 0.38 -3.93 2.01", "H 0.64 -2.57 3.12", "H 0.63 -1.20 1.12"], "nearest_atoms_of_the_slab": ["O 0.00 0.00 0.00", "In -0.22 -1.96 -0.97", "O -1.97 -3.10 -0.39", "O 1.59 -1.29 -1.89", "In 1.61 0.86 -1.14", "O 0.31 -3.94 -1.67", "O 0.09 -6.43 -0.48", "O 3.56 0.20 -0.53", "In -1.53 -5.08 -0.90", "In 3.66 -1.73 -1.35", "In 1.84 -5.33 -1.14", "In -1.71 1.01 -0.82"]}}, "orbital_levels_from_the_vacuum_eV": {"about": "A thin slab's edges differ from a thick crystal's, and may be those of either face. An empty level within 1.2 eV of the vacuum is left out.", "r²SCAN+rVV10": {"clean_slab_over_the_whole_zone": {"highest_filled": -6.5, "lowest_empty": -5.09}, "free_adsorbate": {"highest_filled": -6.6}, "with_the_adsorbate_on_the_mesh": {"highest_filled": -6.2, "lowest_empty": -4.77, "shares_of_those_on_the_adsorbate": [0.0, 0.01]}}, "HSE06": {"clean_slab_over_the_whole_zone": {"highest_filled": -7.18, "lowest_empty": -4.79}, "free_adsorbate": {"highest_filled": -7.58}, "with_the_adsorbate_on_the_mesh": {"highest_filled": -6.89, "lowest_empty": -4.47, "shares_of_those_on_the_adsorbate": [0.0, 0.01]}}}, "runs_below": "They are those on the slab with its adsorbate, and any that ran out of memory. The references' had like inputs, and are left out with their warnings. The first steps were stopped after six on purpose, which the DFT code can call a failure.", "run_times": ["search for poses with the learned potential PET-MAD-S 1.6.0 and D3 (126 atoms): 1,243 s on 16 vCPUs (AMD EPYC).", "r²SCAN+rVV10 first steps from several poses in the DFT code, 3 runs (126 atoms): 274 to 449 s each on 8 vCPUs (AMD EPYC).", "r²SCAN+rVV10 relaxation, 4 runs (126 atoms): 179 to 511 s each on 8 vCPUs (AMD EPYC).", "r²SCAN+rVV10 forces at displaced structures, for vibrations, in the DFT code (126 atoms): 1,217 s on 8 vCPUs (AMD EPYC).", "run in the DFT code that needed more memory: 94 s on 8 vCPUs (AMD EPYC).", "r²SCAN+rVV10 single point (126 atoms): 169 s on 16 vCPUs (AMD EPYC).", "r²SCAN+rVV10 single point (126 atoms): 151 s on 8 vCPUs (AMD EPYC).", "rev-vdW-DF2 and RPBE single points (126 atoms): 59 s on 8 vCPUs (AMD EPYC).", "HSE06 single point (126 atoms): 21 s on one H100.", "ωB97M-V single point (126 atoms): 26 s on one H200."]}